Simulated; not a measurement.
{"formula": "V2RuPt8", "space_group": "C2/m", "property": "Bader charges", "method": {"name": "r²SCAN, with Bader's analysis of the density", "program": "our DFT code", "known_error": "In our tests on over 100 crystals, our DFT code's and VASP's mean charges of an element differed by 0.01 e in the median, and by about 0.3 e at most, in perchlorates, where our DFT code's match a calculation with all the electrons."}, "notes": ["Sites are numbered by element in the order of the structure's list, and are given only where an element's atoms differ by 0.05 e or more.", "A Bader charge is not an oxidation state: in a salt it's usually smaller, and in an alloy it also counts how the atoms share the space.", "Our own script averages the atoms' charges, and gives any maximum of the density on a bond between two like atoms of a non-metal or metalloid to those atoms.", "Electrons between the atoms, as in an electride, count as an atom's unless the density has a maximum there.", "The values leave out spin–orbit coupling.", "The remaining notes are on the crystal's structure and ground state.", "The magnetic orders were compared without spin–orbit coupling, which is strong on Ru, and can change which is lowest.", "r²SCAN can give a metal moments that are too large, or that the real one lacks, and can choose the wrong order."], "structure": {"cell": {"a": 14.048, "b": 3.888, "c": 6.202, "beta": 106.07}, "sites": [["V", "4i", 0.2772, 0, 0.356], ["Ru", "2a", 0, 0, 0], ["Pt", "4i", 0.0983, 0, 0.4531], ["Pt", "4i", 0.1815, 0, 0.9136], ["Pt", "4i", 0.357, 0, 0.7993], ["Pt", "4i", 0.4526, 0, 0.2681]], "relaxed_in": "r²SCAN", "starting_structure": "a calculated one from the Alexandria database"}, "values": {"mean_charges_e": {"V": 1.37, "Ru": 0.5, "Pt": -0.41}, "charges_of_unlike_sites_e": {"Pt1": -0.47, "Pt2": -0.39, "Pt3": -0.49, "Pt4": -0.28}, "mean_basin_volumes_Å3": {"V": 9.0, "Ru": 13.5, "Pt": 16.4}}, "ground_state": {"method": "r²SCAN", "program": "our DFT code", "energy_above_hull_meV_per_atom": 65, "magnetic_order": "ferrimagnetic"}, "run_times": {"this_property": ["Our DFT code, r²SCAN single point with Bader charges (11 atoms, 600 k-points, spin-polarised): 54 s on 16 vCPUs (AMD EPYC)."]}}